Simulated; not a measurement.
{"formula": "La2Au4GaGe3", "space_group": "P-4m2", "property": "orbital make-up of the electronic states", "method": {"name": "r²SCAN, with Löwdin's projections of the states", "program": "our DFT code", "known_error": "In our tests on 61 crystals, our DFT code and VASP agreed within 0.05 eV on a centre and 1 point on a share nine times in ten, but another choice of orbitals often changes a share by 10 to 60% of itself, and typically moves a centre by 0.1 eV, or by 0.3 for an early metal's d and 0.7 for a metal's p."}, "notes": ["Our DFT code projects the states on free atoms' orbitals, made orthogonal by Löwdin's method, and our own script averages over energy, so counts and shares are approximate.", "A shell's centre is the mean energy of the middle 80% of its filled states, over all its element's atoms, and its marks are the means around their 10% and 90% points. Its count includes its share of the bonds, so a formally empty shell has one too.", "Energies are from the Fermi level, and states are counted down to −12 eV, or −17 for La 5d, Ga 4s, Ga 4p, Ge 4s and Ge 4p. A shell may have gaps between its marks, so its centre is a mean and needn't be a level. Weight in a distant band can pull a mark far out, and the centre too.", "Densities of states are of both spins, and are converged to about 5%, except beside narrow peaks and in dips. Those at the Fermi level are averaged over about 0.1 eV, so beside a steep edge they take in its tail.", "The rest of the states lies in shells that aren't named, such as most elements' outer s, or in no orbital, as between the atoms. Most metals' empty p shells aren't projected on, so their neighbours' counts and shares take in part of that weight.", "The d shell of La is wide enough to take in part of the neighbours' states, so its weight in the filled states and at the Fermi level can be too high.", "The f shell of La is empty in the free atom, so its count is mixed in from other states, and its weight in the filled states and at the Fermi level depends much on the projection.", "These states are calculated without spin–orbit coupling, which would split Au 5d."], "values": {"filled_shells": {"La 5d": {"electrons_per_atom": 2.1, "centre_eV": -2.69, "lower_mark_eV": -7.9, "upper_mark_eV": -0.4}, "La 4f": {"electrons_per_atom": 0.2, "centre_eV": -1.91, "lower_mark_eV": -5.8, "upper_mark_eV": -0.2}, "Au 5d": {"electrons_per_atom": 9.5, "centre_eV": -5.36, "lower_mark_eV": -6.6, "upper_mark_eV": -3.6}, "Ga 4s": {"electrons_per_atom": 1.3, "centre_eV": -6.43, "lower_mark_eV": -9.4, "upper_mark_eV": -1.6}, "Ga 4p": {"electrons_per_atom": 2.2, "centre_eV": -3.44, "lower_mark_eV": -8.3, "upper_mark_eV": -0.6}, "Ge 4s": {"electrons_per_atom": 1.5, "centre_eV": -8.87, "lower_mark_eV": -10.7, "upper_mark_eV": -2.6}, "Ge 4p": {"electrons_per_atom": 3.0, "centre_eV": -3.49, "lower_mark_eV": -6.7, "upper_mark_eV": -0.7}}, "states_at_the_fermi_level_per_eV_per_atom": 0.37, "mean_states_per_eV_per_atom_in_ranges_from_the_fermi_level": {"−1.5 to 0 eV": 0.46, "−0.3 to 0 eV": 0.34, "0 to 0.3 eV": 0.36, "0 to 1.5 eV": 0.34}, "shares_at_the_fermi_level_percent": {"La 5d": 31, "Ge 4p": 28, "Au 5d": 12, "Ga 4p": 8, "La 4f": 6, "Ge 4s": 3, "Ga 4s": 3, "the rest": 9}, "states_at_the_fermi_level_per_eV_per_atom_of_its_element": {"La 5d": 0.58, "La 4f": 0.11, "Au 5d": 0.11, "Ga 4s": 0.098, "Ga 4p": 0.3, "Ge 4s": 0.043, "Ge 4p": 0.35}}, "structure": {"cell": {"a": 4.446, "c": 10.588}, "sites": [["La", "2g", 0, 0.5, 0.2456], ["Au", "1a", 0, 0, 0], ["Au", "1b", 0.5, 0.5, 0], ["Au", "2g", 0, 0.5, 0.6284], ["Ga", "1c", 0.5, 0.5, 0.5], ["Ge", "1d", 0, 0, 0.5], ["Ge", "2g", 0, 0.5, 0.8659]], "relaxed_in": "r²SCAN", "starting_structure": "a calculated one from the Alexandria database"}, "ground_state": {"method": "r²SCAN", "program": "our DFT code", "energy_above_hull_meV_per_atom": 0, "magnetic_order": "none"}, "notes_on_the_results": {"notes": ["Within 1.5 eV of the Fermi level the density of states, per eV and atom and averaged over about 0.1 eV, is highest (0.69) at the upper end of that range. Within 1.5 eV of the Fermi level it is lowest (0.15) at +0.95 eV."]}, "run_times": {"this_property": ["Our DFT code, r²SCAN single point with density of states (10 atoms, 256 k-points, 1,575-point k-mesh for the density of states): 34 s on 16 vCPUs (AMD EPYC)."]}}